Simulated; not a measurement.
{"formula": "NbRh", "space_group": "Pmma", "property": "relaxed structure and formation energy", "method": {"name": "r²SCAN", "program": "dft", "known_error": "On alloys and other crystals with few anions or none in our tests, it missed measured formation enthalpies by 0.05 eV per atom and volumes by 1.5% on average."}, "notes": ["A learned potential took the relaxation's first steps, and DFT finished it. No distortion of lower symmetry was looked for, except any that an order of spins or orbitals brings, so the crystal may be unstable against one.", "The hull is built from a list of measured and predicted phases of these elements, in the same method. Most of those were relaxed by a learned potential and then loosely by DFT, which in a few left the potential's cell as it was.", "In our tests the cohesive energies of 22 transition metals missed by 0.4 eV per atom on average, and a compound carries its elements' errors in proportion.", "The states at the Fermi level are averaged over about 0.1 eV.", "The formation energy is relative to bcc Nb and fcc Rh.", "A real form can lie above another if it is made at high pressure or temperature. DFT can also misrank two forms, as r²SCAN puts rutile above anatase, and hcp Co above bcc."], "values": {"formation_energy_eV_per_atom": -0.427, "energy_above_hull_meV_per_atom": 25, "cohesive_energy_eV_per_atom": 6.36, "band_gap_eV": 0.0, "states_at_fermi_level_per_eV_per_atom": 0.93, "unenhanced_sommerfeld_coefficient_mJ_per_K2_per_mol_of_atoms": 2.2, "density_g_per_cm3": 10.34, "volume_Å3_per_atom": 15.72, "magnetic_order": "none", "kind_of_order_is_decided_in_this_method": false, "list_of_orders": [{"order": "parallel spins", "energy_meV_per_magnetic_atom": -1.2}, {"order": "no moments", "energy_meV_per_magnetic_atom": 0}], "dimensions_of_bonding": 3, "is_polar": false, "nearest_neighbours_Å": {"Nb–Rh": 2.74}, "neighbours": {"Nb": "8 Rh (4 at 2.74, 2 at 2.78 and 2 at 2.87 Å) and 4 Nb (2 at 2.82 and 2 at 3.00 Å) [anticuboctahedron]", "Rh": "8 Nb (4 at 2.74, 2 at 2.78 and 2 at 2.87 Å) and 4 Rh (2 at 2.82 and 2 at 2.93 Å) [anticuboctahedron]"}, "lowest_mixture_of_other_formulas": [{"formula": "Nb2Rh", "space_group": "P4_2/mnm", "share_of_atoms": 0.6, "formation_energy_eV_per_atom": -0.365, "structure_is_from": "Alexandria"}, {"formula": "NbRh3", "space_group": "P6_3/mmc", "share_of_atoms": 0.4, "formation_energy_eV_per_atom": -0.582, "structure_is_from": "the Materials Project"}], "energy_above_that_mixture_meV_per_atom": 25}, "measured": ["Measured at an unlisted temperature: a = 4.510 Å, b = 2.813 Å and c = 4.808 Å (Transactions of the Metallurgical Society of AIME 230, 1259, 1964; COD 1522782). The relaxed volume is 3.1% larger. In the measured cell, the relaxed fractional coordinates put every atom within 0.09 Å of its measured place.", "Measured: band gap 0 eV (B19, a metal, no gap).", "Measured: volume 15.25 Å³/atom (diffraction)."], "structure": {"cell": {"a": 4.563, "b": 2.816, "c": 4.894}, "sites": [["Nb", "2e", 0.25, 0, 0.1992], ["Rh", "2f", 0.25, 0.5, 0.6884]], "relaxed_in": "r²SCAN", "before_relaxation": {"source": "a measured one from the Crystallography Open Database", "space_group": "Pmma", "cell": {"a": 4.51, "b": 2.813, "c": 4.808}, "sites": [["Nb", "2e", 0.25, 0, 0.182], ["Rh", "2f", 0.25, 0.5, 0.672]]}}, "notes_on_the_results": {"notes": ["Another structure of this formula, a measured one (COD 2310202) in space group P4/mmm, lies 25 meV per atom below the crystal. That structure has a formation energy of −0.452 eV per atom and 15.6 Å³ per atom, and is listed with 2 atoms in its primitive cell. On its own mesh of k-points, that structure's gap is zero in r²SCAN.", "No state is clearly lower than this one, of those found from seven collinear starts. The list's distances and energies, per Nb, are from rougher runs with fewer k-points, on the structure relaxed from parallel spins. With the two compared states relaxed and with the full k-points, this state lies 0.2 meV per Nb above parallel spins. That is so slight that the simpler state is shown by convention."]}, "run_times": {"relaxation_and_ground_state": ["r²SCAN single point, 16 runs: from 5 s (4 atoms, 720 k-points, light settings) to 75 s (8 atoms, 336 k-points, spin-polarised, light settings) on 4 vCPUs (Intel Xeon), summing to 9.6 min.", "r²SCAN relaxation (4 atoms, 600 k-points, 7 steps): 45 s on 4 vCPUs (Intel Xeon).", "r²SCAN relaxation, 3 runs (4 atoms, 3,366 k-points, 9 steps): from 64 s to 3.7 min (spin-polarised) on 16 vCPUs (Intel Xeon), summing to 8.3 min.", "r²SCAN single point with band energies (4 atoms, 672 k-points, bands at 524 k-points): 16 s on 4 vCPUs (Intel Xeon).", "Together these used 2.9 vCPU-hours."]}}